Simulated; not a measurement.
{"formula": "EuZrF7", "space_group": "P2_1", "property": "effective masses", "method": {"name": "r²SCAN without spin–orbit coupling or phonons, as the bare bands' conductivity masses, averaged over each edge's carriers at 300 K", "program": "The DFT code and BoltzTraP2 26.3.1"}, "notes": ["A carrier's mass is the harmonic mean over directions.", "The distance to the next band is the least at one k-point, among the states within 0.1 eV of the edge.", "A density-of-states mass is that of one band with both spins which would hold as many carriers.", "Spin–orbit coupling on its heavy atoms can change the masses markedly.", "The moments are held in their order, which a real crystal may have lost at 300 K. Another order, even of nearly the same energy, can halve or double a heavy mass.", "Values are capped at 50 mₑ. A heavier mass is only rough, and the interpolation's noise can make it far too light.", "Coordinates of k are in the reciprocal axes of the conventional cell.", "The remaining notes are on the crystal's structure and ground state.", "r²SCAN puts Eu's filled 4f levels too high, which narrows the gap of a compound of divalent Eu or closes it, and its volume can be 5% too small. It also binds trivalent Eu too weakly, by about 0.6 eV for each Eu atom beyond its usual error, in our test against measurement.", "Beside the open 4f shell of trivalent Ce, Eu or Yb, the gap in r²SCAN usually opens at the 4f levels, and was 4 to 8 times too narrow in our tests on five oxides.", "r²SCAN can choose the wrong magnetic order, or give one to a crystal that really has none."], "caution": "Some of these results are doubtful; see the notes after them.", "structure": {"cell": {"a": 6.172, "b": 5.791, "c": 8.317, "beta": 102.74}, "sites": [["Eu", "2a", 0.1531, 0, 0.1876], ["Zr", "2a", 0.3149, 0.9902, 0.7257], ["F", "2a", 0.0477, 0.3112, 0.0268], ["F", "2a", 0.0695, 0.2235, 0.7137], ["F", "2a", 0.1043, 0.7191, 0.7078], ["F", "2a", 0.2638, 0.0006, 0.4788], ["F", "2a", 0.3598, 0.9866, 0.9724], ["F", "2a", 0.4461, 0.2511, 0.2659], ["F", "2a", 0.4384, 0.7259, 0.2564]], "relaxed_in": "r²SCAN", "starting_structure": "a calculated one from the Materials Project"}, "values": {"electron_mass_mₑ": "over 50", "electron_masses_by_direction_mₑ": {"along b": 23, "at 2° from c": "over 50", "at 2° from the normal to the bc plane": "over 50"}, "electron_density_of_states_mass_mₑ": 14, "effective_density_of_conduction_states_at_300_K_per_cm3": 1.3e+21, "conduction_bottom_at": "Γ", "distance_to_the_next_conduction_band_of_its_spin_eV": 0.0, "distance_to_the_conduction_bottom_of_the_other_spin_eV": 3.73, "hole_mass_mₑ": "over 50", "hole_masses_by_direction_mₑ": {"along b": "over 50", "across that direction": "over 50"}, "hole_density_of_states_mass_mₑ": 25, "effective_density_of_valence_states_at_300_K_per_cm3": 3.1e+21, "valence_top_at": "zone-boundary point k = (0.5, 0, 0)", "distance_to_the_next_valence_band_of_its_spin_eV": 0.0, "distance_to_the_valence_top_of_the_other_spin_eV": 1.15}, "ground_state": {"method": "r²SCAN", "program": "dft", "energy_above_hull_meV_per_atom": 23, "magnetic_order": "ferromagnetic", "kind_of_order_is_decided_in_this_method": false}, "notes_on_the_results": {"notes": ["Electrons, whose edge lies at Γ: 23.4 mₑ along b, 210 at 2° from c and 580 at 2° from the normal to the bc plane, with a harmonic mean of 61. Their density-of-states mass, that of one band with both spins which would hold as many carriers as all their valleys do, is 14.0 mₑ. At the edge's own wavevector, the next band of its spin lies 0.11 eV higher. Among the states within 0.1 eV of the edge, that vertical distance falls to zero. The other spin's edge lies about 3.73 eV higher.", "The valence band comes within 0.02 eV of its top at Γ too.", "Holes, whose edge lies at the zone-boundary point k = (0.5, 0, 0): 65 mₑ along b and over 930 across that direction, with a harmonic mean of 180. Their band comes within 0.02 eV of that edge at Γ, where the gap counts as direct. Their density-of-states mass, that of one band with both spins which would hold as many carriers as all their valleys do, is 24.9 mₑ. At the edge's own wavevector, the next band of its spin lies 0.04 eV lower. Among the states within 0.1 eV of the edge, that vertical distance falls to zero. The other spin's edge lies about 1.15 eV lower.", "The gap of these bands, 0.90 eV, is well under HSE06's, 5.11, so their edges may be other states than the real ones, or have other shapes.", "The remaining notes are on the crystal's structure and ground state.", "Another structure of this formula, one built by analogy in space group P2_1/c, lies 6 meV per atom below the crystal.", "Its Eu has a moment of about 6 μB, which marks it as trivalent, or nearly so. The real trivalent ion has no moment in its ground state, since its orbital moment, which is left out here, cancels its spin. r²SCAN also puts its one empty majority-spin 4f level at or just above the Fermi level, which closes any real gap or makes it far too narrow.", "The magnetic order is undecided, since the lowest states are too close to rank with confidence."], "on_the_method": {"known_error": "We have no test on magnets or on bands as narrow as its electrons' and holes', whose masses depend strongly on the functional, and whose real carriers often hop as small polarons."}}, "run_times": {"this_property": ["r²SCAN single point with band energies, 5 runs (18 atoms, 144 k-points, spin-polarised): from 36 s (bands at 1 k-point) to 3.0 min (bands at 320 k-points) on 16 vCPUs (Intel Xeon), summing to 7.4 min.", "BoltzTraP2, band interpolation and Boltzmann transport (18 atoms, 8 bands, 63 irreducible k-points): 5 s on 4 vCPUs (AMD EPYC).", "Together these used 2.0 vCPU-hours."]}}